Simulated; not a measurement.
{"formula": "Mg3Pd2Ga4", "space_group": "C2/m", "property": "orbital make-up of the electronic states", "method": {"name": "r²SCAN, with Löwdin's projections of the states", "program": "our DFT code", "known_error": "In our tests on 61 crystals, our DFT code and VASP agreed within 0.05 eV on a centre and 1 point on a share nine times in ten, but another choice of orbitals often changes a share by 10 to 60% of itself, and typically moves a centre by 0.1 eV, or by 0.3 for an early metal's d and 0.7 for a metal's p."}, "notes": ["Our DFT code projects the states on free atoms' orbitals, made orthogonal by Löwdin's method, and our own script averages over energy, so counts and shares are approximate.", "A shell's centre is the mean energy of the middle 80% of its filled states, over all its element's atoms, and its marks are the means around their 10% and 90% points. Its count includes its share of the bonds, so a formally empty shell has one too.", "Energies are from the Fermi level, and states are counted down to −12 eV, or −17 for Ga 4s and Ga 4p. A shell may have gaps between its marks, so its centre is a mean and needn't be a level. Weight in a distant band can pull a mark far out, and the centre too.", "Densities of states are of both spins, and are converged to about 5%, except beside narrow peaks and in dips. Those at the Fermi level are averaged over about 0.1 eV, so beside a steep edge they take in its tail.", "The rest of the states lies in shells that aren't named, such as most elements' outer s, or in no orbital, as between the atoms. Most metals' empty p shells aren't projected on, so their neighbours' counts and shares take in part of that weight."], "values": {"filled_shells": {"Pd 4d": {"electrons_per_atom": 9.4, "centre_eV": -3.83, "lower_mark_eV": -5.2, "upper_mark_eV": -2.5}, "Ga 4s": {"electrons_per_atom": 1.3, "centre_eV": -6.71, "lower_mark_eV": -9.4, "upper_mark_eV": -1.8}, "Ga 4p": {"electrons_per_atom": 2.6, "centre_eV": -3.4, "lower_mark_eV": -7.4, "upper_mark_eV": -0.7}}, "states_at_the_fermi_level_per_eV_per_atom": 0.31, "mean_states_per_eV_per_atom_in_ranges_from_the_fermi_level": {"−1.5 to 0 eV": 0.3, "−0.3 to 0 eV": 0.29, "0 to 0.3 eV": 0.29, "0 to 1.5 eV": 0.3}, "shares_at_the_fermi_level_percent": {"Ga 4p": 62, "Pd 4d": 11, "Ga 4s": 10, "the rest": 16}, "states_at_the_fermi_level_per_eV_per_atom_of_its_element": {"Pd 4d": 0.16, "Ga 4s": 0.072, "Ga 4p": 0.44}}, "structure": {"cell": {"a": 9.833, "b": 4.344, "c": 8.178, "beta": 119.76}, "sites": [["Mg", "2a", 0, 0, 0], ["Mg", "4i", 0.3377, 0, 0.3285], ["Pd", "4i", 0.3894, 0, 0.7233], ["Ga", "4i", 0.0864, 0, 0.4176], ["Ga", "4i", 0.3086, 0, 0.9706]], "relaxed_in": "r²SCAN", "starting_structure": "a calculated one from the Alexandria database"}, "ground_state": {"method": "r²SCAN", "program": "our DFT code", "energy_above_hull_meV_per_atom": 8, "magnetic_order": "none"}, "notes_on_the_results": {"notes": ["Within 1.5 eV of the Fermi level the density of states, per eV and atom and averaged over about 0.1 eV, is highest (0.35) at the lower end of that range. Within 1.5 eV of the Fermi level it is lowest (0.26) at −0.45 eV."]}, "run_times": {"this_property": ["Our DFT code, r²SCAN single point with density of states (9 atoms, 9×9×9 k-mesh, 17×17×17 k-mesh for the density of states): 66 s on 16 vCPUs (AMD EPYC)."]}}